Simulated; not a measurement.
{"formula": "HfFe2", "space_group": "Fd-3m", "property": "magnetic moments under pressure", "method": {"name": "r²SCAN, from cells of slightly less and more volume with the shape and atoms relaxed, at 0 K", "program": "dft", "known_error": "In our tests of r²SCAN on three strongly magnetic metals, the net moment's fall with pressure was within 12% of the measured one in two of them, but three times too small in YFe₂, and in 29 crystals whose d ln m/d ln V was 1 or more, another meta-GGA found no magnetic order in half, and typically differed by a factor of two in the rest."}, "notes": ["The values leave out spin–orbit coupling.", "The remaining notes are on the crystal's structure and ground state.", "r²SCAN can give a metal moments that are too large, or that the real one lacks, and can choose the wrong order."], "values": {"log_moment_slope_with_log_volume": 1.1, "hydrostatic_bulk_modulus_GPa": 157}, "structure": {"origin_choice": 2, "cell": {"a": 7.031}, "sites": [["Hf", "8a", 0.125, 0.125, 0.125], ["Fe", "16d", 0.5, 0.5, 0.5]], "relaxed_in": "r²SCAN", "starting_structure": "a calculated one from the Materials Project"}, "ground_state": {"method": "r²SCAN", "program": "dft", "energy_above_hull_meV_per_atom": 0, "magnetic_order": "ferrimagnetic"}, "notes_on_the_results": {"notes": ["With 2% less and more volume (steps of 0.02 in ln V), and the shape and atoms relaxed, in the same magnetic order, the pressure changes by +3.25 and −3.01 GPa, which is a bulk modulus of 157 GPa.", "The integral of the spin density's size, which is 2.07 μB per atom, changes by −2.23% when squeezed and by +2.18% when stretched, so d ln m/d ln V is 1.10. The net moment changes by −0.040 and +0.033 μB per formula unit."]}, "run_times": {"this_property": ["r²SCAN relaxation in a fixed cell, 3 runs (6 atoms, 1,024 k-points, spin-polarised, 1 step): 7 to 8 s each on 16 vCPUs (AMD EPYC), summing to 22 s."]}}